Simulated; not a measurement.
{"formula": "SrCrF6", "space_group": "C2/m", "property": "band gap and magnetic moments under pressure", "method": {"name": "r²SCAN+U (U = 1 eV on Cr), from cells of slightly less and more volume with the shape and atoms relaxed, at 0 K", "program": "dft", "known_error": "In our tests of r²SCAN on nine mostly stiff crystals without moments, the gap's dE/d ln V was on average 1.0 eV from the measured one and its dE/dP 7 meV per GPa, though a soft crystal's error per GPa can be many times that, and those tests say nothing of a magnet's slopes."}, "notes": ["The remaining notes are on the crystal's structure and ground state.", "In our tests on five chlorides and bromides, the gap in r²SCAN with a U was up to 1.5 eV too narrow. We have tested no fluoride, whose gap may be several eV too narrow.", "r²SCAN+U can choose the wrong magnetic order, or give one to a crystal that really has none.", "With a U, an order of the d orbitals can distort a crystal far more than it really does."], "caution": "Some of these results are doubtful; see the notes after them.", "structure": {"cell": {"a": 6.209, "b": 7.19, "c": 4.6, "beta": 103.1}, "sites": [["Sr", "2a", 0, 0, 0], ["Cr", "2d", 0, 0.5, 0.5], ["F", "4i", 0.219, 0, 0.5764], ["F", "8j", 0.1013, 0.3251, 0.7798]], "relaxed_in": "r²SCAN+U (U = 1 eV on Cr)", "starting_structure": "a measured one from the Crystallography Open Database"}, "values": {"gap_slope_with_pressure_meV_per_GPa": -11.8, "gap_slope_with_log_volume_eV": 0.8, "least_direct_gap_slope_with_log_volume_eV": 0.8, "log_moment_slope_with_log_volume": 0.08, "hydrostatic_bulk_modulus_GPa": 67.9}, "ground_state": {"method": "r²SCAN+U", "program": "dft", "energy_above_hull_meV_per_atom": 0, "band_gap_eV": 0.99, "magnetic_order": "ferromagnetic", "kind_of_order_is_decided_in_this_method": false}, "notes_on_the_results": {"notes": ["With 2% less and more volume (steps of 0.02 in ln V), and the shape and atoms relaxed, in the same magnetic order, the pressure changes by +1.44 and −1.27 GPa, which is a bulk modulus of 67.9 GPa. Each 1% of volume changes a by 0.28%, b by 0.42% and c by 0.29%, and the angles too.", "The r²SCAN+U gap changes by −16 meV when squeezed and by +16 meV when stretched, so dE/d ln V is 0.80 eV and dE/dP is −11.8 meV per GPa.", "The gap stays direct, so the least direct gap has nearly the same slope.", "The integral of the spin density's size, which is 0.28 μB per atom, changes by −0.17% when squeezed and by +0.16% when stretched, so d ln m/d ln V is 0.08. The net moment doesn't change.", "Its elastic constants didn't settle whether the structure is mechanically stable, and these results are for it with its symmetry kept.", "A slope of under 1 eV in the volume is within the method's error, so even its sign is unsure.", "The remaining notes are on the crystal's structure and ground state.", "The crystal's relaxation began in space group R-3m with 8 atoms in the primitive cell, and didn't keep that symmetry.", "The magnetic order is undecided, since the lowest states are too close to rank with confidence.", "The gap depends on the order: in r²SCAN+U and on the same k-points, another state, with opposed spins and no net moment, has a gap that is 0.14 eV wider."]}, "run_times": {"this_property": ["r²SCAN+U relaxation in a fixed cell, 9 runs (8 atoms, 384 k-points, spin-polarised): from 11 s (2 steps) to 30 s (5 steps) on 16 vCPUs (AMD EPYC), summing to 2.9 min.", "r²SCAN+U single point with band energies, 3 runs (8 atoms, 384 k-points, bands at 64 k-points, spin-polarised): 8 to 9 s each on 16 vCPUs (AMD EPYC), summing to 26 s.", "Together these used 54 vCPU-minutes."]}}